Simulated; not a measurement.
{"series": "Na in place of Zn at the dislocations of ZnS", "what_changes": "the dislocation", "about": "These values are gathered from the members' own records, and the series may have further members that aren't given here. A pair of members is compared in the methods that have both. The methods disagree on it if two put it in opposite orders, each by more than any stated margin, and it's otherwise too close to tell if one is within that margin. Signs are counted likewise. A percentage is null where the mean size is within the margin. Agreement between methods doesn't show that they're right.", "quantities": [{"quantity": "the binding energy at the best place found, with the Fermi level at mid-gap unless a note says otherwise, in eV (positive for attraction)", "methods_and_checks": ["Plane-wave PAW DFT, on periodic arrays of dislocations 1 to 4 nm apart. r²SCAN relaxed the structures, and the other methods are single points. This kind of calculation missed its small check against measurements. In Si, r²SCAN binds neutral O 44% and neutral B 90% more strongly than measured, and neutral Au 53% more weakly, though measurements average over sites. A weaker check of sites, mostly against images of nitride alloys, passed with 9 of 10: in eight cases in GaN, AlN and diamond (four from one experiment) r²SCAN puts the solute on the observed side of the core, as its size alone would, and in GaN it picks the dislocation that gathers more Al, but not the one that gathers more Mg. Binding energies in other hosts, and the charge levels, are unchecked."], "members": [{"member": "30° Shockley partial (S core)", "note": "Its charge is +1 at the core and −1 in the perfect crystal. Its record lists doubts."}, {"member": "30° Shockley partial (Zn core)", "note": "Its charge is −1 at the core and −1 in the perfect crystal. Its record lists doubts."}, {"member": "perfect screw dislocation (shuffle set)", "note": "Its charge is −1 at the core and −1 in the perfect crystal.", "r²SCAN": 0.95, "HSE06": 0.92, "dielectric-dependent r²SCAN hybrid": 0.95}]}]}